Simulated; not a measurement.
{"formula": "SrLaAgSe2S", "space_group": "Cmcm", "property": "point defect", "of": {"defect": "N on S's site"}, "method": {"name": "DD-RSH-CAM supercell at one k-point, with the atoms held where r²SCAN+rVV10 left them after a search in PBEsol, and corrected for its size", "program": "VASP 6.6.1, with our DFT code for the band gap and the permittivities, and pydefect 0.10.1 for the correction", "known_error": "Four deep acceptors' levels were 0.4 to 1.2 eV deeper than measured."}, "notes": ["Charges from +1 to −1 were calculated, in a supercell of 60 atoms whose images lie 10.8 Å apart. There, at one mean-value k-point, away from Γ, VASP relaxed eight defect structures with PBEsol, and then, with r²SCAN+rVV10, the best at each charge that the defect held. A relaxation stops, often at its first step in the second functional, once it is predicted to gain under 4 meV more in the first or 8 meV in the second, and that gain is counted. One that runs out of steps may have up to 50 meV left. The size correction (after Kumagai and Oba) uses a static permittivity of 12.6 to 18.0 by axis.", "Only the nearest neighbours are listed, so longer bonds may be left out.", "The remaining notes are on the crystal's structure and ground state.", "r²SCAN+rVV10 puts Cu's and Ag's filled d levels too high, so such a compound's gap is typically 0.6 to 1.1 eV too narrow, and can close."], "caution": "Some of these results are doubtful; see the notes after them.", "structure": {"cell": {"a": 4.251, "b": 13.63, "c": 10.77}, "sites": [["Ag", "4c", 0, 0.4772, 0.25], ["Sr", "4c", 0, 0.7426, 0.25], ["La", "4a", 0, 0, 0], ["Se", "8f", 0, 0.352, 0.065], ["S", "4c", 0, 0.0852, 0.25]], "relaxed_in": "r²SCAN+rVV10", "starting_structure": "a calculated one from the Open Quantum Materials Database"}, "values": {"host_band_gap_eV": 2.55, "stable_charges": [0, -1], "further_charges_may_be_stable": true, "transition_levels": [{"charges": "0/-1", "above_valence_band_eV": 0.62, "below_conduction_band_eV": 1.93}]}, "ground_state": {"method": "r²SCAN+rVV10", "program": "our DFT code", "energy_above_hull_meV_per_atom": 26, "magnetic_order": "none"}, "notes_on_the_results": {"notes": ["VASP then ran DD-RSH-CAM on three of the defect's structures and on the perfect cell, with the atoms held. Those are the states that were stable in r²SCAN or might become so, and the hybrid hasn't tested any other charge. The valence-band top is the perfect cell's highest level, moved by r²SCAN's step from its k-point to the true top, and the gap of 2.6 eV is DD-RSH-CAM's by our DFT code. DD-RSH-CAM's share of exact exchange falls from 100% at short range to 16% at long range, which is the inverse of the crystal's electronic permittivity, and is half way between at 0.4 Å.", "As the Fermi level rises through the gap, the defect's charge goes from 0 to −1. (0/−1) lies 0.62 eV above the valence-band top and 1.93 eV below the conduction-band bottom. No positive state was found to be stable in the gap (but no starting structure put a second hole into the first one's distortion).", "Counting from the valence-band top, the study from r²SCAN+rVV10's energies, in HSE06's gap of 2.3 eV, has (0/−1) at 0.36 eV. That puts (0/−1) 1.95 eV below HSE06's conduction-band bottom. That study's energy at a charge of 0 isn't plain r²SCAN's, whose self-interaction tends to spread a carrier. The trapped hole's energy is taken from its orbital, as calculated in the same structure without that carrier.", "At a charge of −1, it has 2 Ag at 2.42 Å, 2 La at 2.49 Å and 2 Sr at 2.82 Å, where S had 2 Ag at 2.59 Å, 2 La at 2.93 Å and 2 Sr at 3.02 Å. At a charge of 0, with one unpaired electron and 73% of the atoms' spin on one N, it has 2 Ag at 2.24 Å, 2 La at 2.60 Å and 2 Sr at 3.18 Å, where S had 2 Ag at 2.59 Å, 2 La at 2.93 Å and 2 Sr at 3.02 Å, and lies 0.3 Å off the site.", "With self-interaction taken out, the study in r²SCAN traps a hole 0.36 eV from the valence-band top, at a charge of 0. Methods can differ by half an eV or more on such a carrier, even on one structure.", "Much of the conduction-band bottom lies on La, whose 4f levels r²SCAN+rVV10 misplaces, so the defect's levels are less sure than usual."]}, "run_times": {"this_property": ["Our DFT code, r²SCAN DFPT permittivity and Born charges with their ground state (12 atoms, 81 k-points, further k-points of its own for the field's response): 35 s on 16 vCPUs (AMD EPYC).", "Our DFT code, RPA@r²SCAN dielectric matrix at one q-point with its ground state (12 atoms, 3 k-points, 1,302 empty bands, 150 eV screening cutoff): 31 s on 16 vCPUs (AMD EPYC).", "Our DFT code, DD-RSH-CAM single point (12 atoms, 48 k-points): 2.5 min on 16 vCPUs (AMD EPYC).", "Our DFT code, DD-RSH-CAM's screened stand-in single point with band energies (12 atoms, 48 k-points, bands at 2 k-points): 3.0 min on 16 vCPUs (AMD EPYC).", "Our DFT code, r²SCAN single point, 2 runs (12 atoms): 12 s (48 k-points) and 20 s (144 k-points) on 4 vCPUs (AMD EPYC).", "Our DFT code, r²SCAN single point with band energies, 2 runs (12 atoms, 48 k-points): 16 s (bands at 16 k-points) and 19 s (bands at 52 k-points) on 4 vCPUs (AMD EPYC).", "Our DFT code, HSE06 single point with band energies (12 atoms, 48 k-points, bands at 2 k-points): 2.5 min on 16 vCPUs (AMD EPYC).", "Our DFT code, r²SCAN single point with band energies (12 atoms, 96 k-points, bands at 4 k-points): 20 s on 4 vCPUs (AMD EPYC).", "Our DFT code, r²SCAN DFPT Γ-point phonons, permittivity and Born charges with their ground state (12 atoms, 81 k-points, further k-points of its own for the field's response): 72 s on 16 vCPUs (AMD EPYC).", "pydefect, finite-size charge corrections, 15 runs: 2 to 4 s each on 4 vCPUs, summing to 38 s.", "Its runs, timed or not, include those on the perfect crystal, and the semilocal search for the defect's structures."]}}